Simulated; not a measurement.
{"series": "MoF6* → MoF5* + F* on Mo(321)", "what_changes": "the layer that covers the face", "about": "These values are gathered from the members' own records, and the series may have further members that aren't given here. A pair of members is compared in the methods that have both. The methods disagree on it if two put it in opposite orders, each by more than any stated margin, and it's otherwise too close to tell if one is within that margin. Signs are counted likewise. A percentage is null where the mean size is within the margin. Agreement between methods doesn't show that they're right.", "quantities": [{"quantity": "the top above the free molecule, in eV", "methods_and_checks": ["Plane-wave PAW DFT. rev-vdW-DF2 made the structures and vibrations, from starts that learned potentials proposed, and r²SCAN+rVV10, optB88-vdW and RPBE are single points on those structures. optB88-vdW is close kin to rev-vdW-DF2, so their agreement shows little. RPBE has no dispersion, so it binds large fragments too weakly, to the slab and to each other. A star marks what is adsorbed. Energies are electronic, with no zero-point energy unless they say so. PET-MAD ran with D3 dispersion. A covered cell keeps its whole layer, and no barrier to getting through that is counted. Against 15 barriers of small molecules on Ru, Rh, Ir and NiAl, derived from measurements (three are those of functionals that match molecular beams, one of them RPBE), the mean absolute error was 0.41 eV (46% of the mean size) in rev-vdW-DF2, 0.50 (55%) in r²SCAN+rVV10, 0.35 (39%) in optB88-vdW and 0.16 (18%) in RPBE. On average rev-vdW-DF2 put the 7 from the gas 0.56 eV (77%) too low, the 5 splittings on the surface 0.29 eV (31%) too low and the 3 recombinations 0.28 eV (22%) too high. In rev-vdW-DF2, 29 differences between them of over 0.2 eV (0.87 on average) were 58% off, and 86% had the right sign. So rev-vdW-DF2 missed our pass mark (0.2 eV and 25%, with differences under 50% off and 85% right in sign). RPBE met it. Trends between faces are barely tested. No measured case had a halogen, a precursor or a large ligand, or was on Mo or a silicide. That check is of clean faces. Among spectators only two values were checked, water's binding among O on Ru and CO's barrier to burning among O on Rh (with 0.44 of a layer, against the measured 0.5), and the mean absolute error was 0.18 eV (20% of the mean size) in rev-vdW-DF2, 0.33 (37%) in r²SCAN+rVV10, 0.18 (21%) in optB88-vdW and 0.27 (30%) in RPBE. These are too few for a pass."], "members": [{"member": "Al*, 6 in the cell, or 5.4 a nm²", "rev-vdW-DF2": -3.34, "r²SCAN+rVV10": -4.08, "optB88-vdW": -3.53, "RPBE": -1.69}, {"member": "CH3*, 6 in the cell, or 5.4 a nm²", "note": "Its own record lists doubts.", "rev-vdW-DF2": -3.43, "r²SCAN+rVV10": -4.2, "optB88-vdW": -3.6, "RPBE": -1.65}, {"member": "Si*, 6 in the cell, or 5.4 a nm²", "rev-vdW-DF2": -1.65, "r²SCAN+rVV10": -2.3, "optB88-vdW": -1.86, "RPBE": -0.65}, {"member": "CO*, 8 in the cell, or 7.2 a nm²", "note": "Its own record lists doubts. ", "r²SCAN+rVV10": -2.15, "optB88-vdW": -1.93, "RPBE": -0.02}, {"member": "F*, 12 in the cell, or 10.8 a nm²", "note": "Its own record lists doubts.", "rev-vdW-DF2": -0.57, "r²SCAN+rVV10": -1.31, "optB88-vdW": -0.81, "RPBE": 0.47}, {"member": "H*, 12 in the cell, or 10.8 a nm²", "note": "Its own record lists doubts.", "rev-vdW-DF2": -2.52, "r²SCAN+rVV10": -3.15, "optB88-vdW": -2.51}, {"member": "NH*, 12 in the cell, or 10.8 a nm²", "note": "Its own record lists doubts. ", "rev-vdW-DF2": -1.45, "r²SCAN+rVV10": -2.03, "optB88-vdW": -1.53, "RPBE": 0.22}, {"member": "O*, 12 in the cell, or 10.8 a nm²", "note": "Its own record lists doubts. ", "rev-vdW-DF2": -1.36, "r²SCAN+rVV10": -2.0, "optB88-vdW": -1.64, "RPBE": -0.04}, {"member": "B*, 18 in the cell, or 16.2 a nm²", "note": "Its own record lists doubts.", "r²SCAN+rVV10": -1.5, "optB88-vdW": -1.25, "RPBE": 0.17}]}]}